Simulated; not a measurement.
{"series": "Ions by the loss of NMe2 from Hf(NH2)₃₋ₙ(NMe2)ₙ, in the gas", "what_changes": "the number of NH2 ligands that NMe2 replaces, n", "about": "These values are gathered from the members' own records, and the series may have further members that aren't given here. A pair of members is compared in the methods that have both. The methods disagree on it if two put it in opposite orders, each by more than any stated margin, and it's otherwise too close to tell if one is within that margin. Signs are counted likewise. A percentage is null where the mean size is within the margin. Agreement between methods doesn't show that they're right.", "quantities": [{"quantity": "the threshold at 0 K of dissociative attachment, with the electron on what is lost, in eV", "methods_and_checks": ["A threshold is the least energy that an electron has to bring for the parts at rest, with no barrier or resonance calculated, and a negative one means that the step gives out energy. Single points in PySCF, in a triple-zeta basis with diffuse functions (quadruple zeta for CCSD(T)), on ωB97X-D3(BJ) structures, with a shared spin–orbit shift and, unless the value is vertical, zero-point energy. A member may never have been made. Each ion has the lowest form that any start reached. Other isomers weren't searched for, and may lie lower. Thresholds of attachment aren't checked against measurements."], "members": [{"member": "e⁻ + Hf(NH2)2(NMe2) → Hf(NH2)2 + NMe2⁻", "ωB97M-V": 3.23, "PBE0-D3(BJ)": 3.46, "r²SCAN-D4": 3.71, "B2GP-PLYP-D3(BJ)": 3.4, "CCSD(T)": 3.22}, {"member": "e⁻ + Hf(NH2)(NMe2)2 → Hf(NH2)(NMe2) + NMe2⁻", "ωB97M-V": 3.22, "PBE0-D3(BJ)": 3.41, "r²SCAN-D4": 3.64, "B2GP-PLYP-D3(BJ)": 3.36}, {"member": "e⁻ + Hf(NMe2)3 → Hf(NMe2)2 + NMe2⁻", "ωB97M-V": 3.16, "PBE0-D3(BJ)": 3.35, "r²SCAN-D4": 3.52, "B2GP-PLYP-D3(BJ)": 3.33}], "agreement": {"margin": 0.05, "all methods": {"on_each_member's_sign": {"agree": 3, "disagree": 0}, "on_each_pair's_order": {"agree": 1, "disagree": 0, "too_close_to_tell": 2}}, "PBE0-D3(BJ) against ωB97M-V": {"on_each_member's_sign": {"agree": 3, "disagree": 0}, "on_each_pair's_order": {"agree": 2, "disagree": 0, "too_close_to_tell": 1}, "mean_difference": 0.203, "mean_absolute_difference_as_percent_of_the_mean_size": 6.3, "mean_absolute_difference_in_changes_between_members_as_percent_of_their_mean_size": null}, "r²SCAN-D4 against ωB97M-V": {"on_each_member's_sign": {"agree": 3, "disagree": 0}, "on_each_pair's_order": {"agree": 2, "disagree": 0, "too_close_to_tell": 1}, "mean_difference": 0.42, "mean_absolute_difference_as_percent_of_the_mean_size": 13.1, "mean_absolute_difference_in_changes_between_members_as_percent_of_their_mean_size": null}, "B2GP-PLYP-D3(BJ) against ωB97M-V": {"on_each_member's_sign": {"agree": 3, "disagree": 0}, "on_each_pair's_order": {"agree": 1, "disagree": 0, "too_close_to_tell": 2}, "mean_difference": 0.16, "mean_absolute_difference_as_percent_of_the_mean_size": 5.0, "mean_absolute_difference_in_changes_between_members_as_percent_of_their_mean_size": null}}}, {"quantity": "the threshold at 0 K of dissociative ionisation, in eV", "methods_and_checks": ["A threshold is the least energy that an electron has to bring for the parts at rest, with no barrier or resonance calculated, and a negative one means that the step gives out energy. Single points in PySCF, in a triple-zeta basis with diffuse functions (quadruple zeta for CCSD(T)), on ωB97X-D3(BJ) structures, with a shared spin–orbit shift and, unless the value is vertical, zero-point energy. A member may never have been made. Each ion has the lowest form that any start reached. Other isomers weren't searched for, and may lie lower. The check that follows covers only the members that are marked as within it. On 16 measured thresholds of dissociative ionisation (of halomethanes, three hydrides and three carbonyls), ωB97M-V is off by a mean of 0.25 eV (2.1%), which passes the limit of 3% that was set beforehand, as do its trends."], "members": [{"member": "e⁻ + Hf(NH2)2(NMe2) → Hf(NH2)2⁺ + NMe2 + 2 e⁻", "ωB97M-V": 10.06, "PBE0-D3(BJ)": 9.95, "r²SCAN-D4": 9.99, "B2GP-PLYP-D3(BJ)": 10.12, "CCSD(T)": 10.21}, {"member": "e⁻ + Hf(NH2)(NMe2)2 → Hf(NH2)(NMe2)⁺ + NMe2 + 2 e⁻", "ωB97M-V": 9.8, "PBE0-D3(BJ)": 9.67, "r²SCAN-D4": 9.69, "B2GP-PLYP-D3(BJ)": 9.8}, {"member": "e⁻ + Hf(NMe2)3 → Hf(NMe2)2⁺ + NMe2 + 2 e⁻", "ωB97M-V": 9.5, "PBE0-D3(BJ)": 9.36, "r²SCAN-D4": 9.36, "B2GP-PLYP-D3(BJ)": 9.51}], "agreement": {"margin": 0.05, "all methods": {"on_each_member's_sign": {"agree": 3, "disagree": 0}, "on_each_pair's_order": {"agree": 3, "disagree": 0}}, "PBE0-D3(BJ) against ωB97M-V": {"on_each_member's_sign": {"agree": 3, "disagree": 0}, "on_each_pair's_order": {"agree": 3, "disagree": 0}, "mean_difference": -0.127, "mean_absolute_difference_as_percent_of_the_mean_size": 1.3, "mean_absolute_difference_in_changes_between_members_as_percent_of_their_mean_size": 5.4}, "r²SCAN-D4 against ωB97M-V": {"on_each_member's_sign": {"agree": 3, "disagree": 0}, "on_each_pair's_order": {"agree": 3, "disagree": 0}, "mean_difference": -0.107, "mean_absolute_difference_as_percent_of_the_mean_size": 1.1, "mean_absolute_difference_in_changes_between_members_as_percent_of_their_mean_size": 12.5}, "B2GP-PLYP-D3(BJ) against ωB97M-V": {"on_each_member's_sign": {"agree": 3, "disagree": 0}, "on_each_pair's_order": {"agree": 3, "disagree": 0}, "mean_difference": 0.0233, "mean_absolute_difference_as_percent_of_the_mean_size": 0.2, "mean_absolute_difference_in_changes_between_members_as_percent_of_their_mean_size": 10.7}}}, {"quantity": "the threshold at 0 K of dissociative attachment, with the electron on what remains, in eV", "methods_and_checks": ["A threshold is the least energy that an electron has to bring for the parts at rest, with no barrier or resonance calculated, and a negative one means that the step gives out energy. Single points in PySCF, in a triple-zeta basis with diffuse functions (quadruple zeta for CCSD(T)), on ωB97X-D3(BJ) structures, with a shared spin–orbit shift and, unless the value is vertical, zero-point energy. A member may never have been made. Each ion has the lowest form that any start reached. Other isomers weren't searched for, and may lie lower. Thresholds of attachment aren't checked against measurements."], "members": [{"member": "e⁻ + Hf(NH2)2(NMe2) → Hf(NH2)2⁻ + NMe2", "ωB97M-V": 3.66, "PBE0-D3(BJ)": 3.64, "r²SCAN-D4": 3.68, "B2GP-PLYP-D3(BJ)": 3.78, "CCSD(T)": 3.62}, {"member": "e⁻ + Hf(NH2)(NMe2)2 → Hf(NH2)(NMe2)⁻ + NMe2", "ωB97M-V": 3.68, "PBE0-D3(BJ)": 3.64, "r²SCAN-D4": 3.66, "B2GP-PLYP-D3(BJ)": 3.8}, {"member": "e⁻ + Hf(NMe2)3 → Hf(NMe2)2⁻ + NMe2", "ωB97M-V": 3.72, "PBE0-D3(BJ)": 3.66, "r²SCAN-D4": 3.67, "B2GP-PLYP-D3(BJ)": 3.85}], "agreement": {"margin": 0.05, "all methods": {"on_each_member's_sign": {"agree": 3, "disagree": 0}, "on_each_pair's_order": {"agree": 0, "disagree": 0, "too_close_to_tell": 3}}, "PBE0-D3(BJ) against ωB97M-V": {"on_each_member's_sign": {"agree": 3, "disagree": 0}, "on_each_pair's_order": {"agree": 0, "disagree": 0, "too_close_to_tell": 3}, "mean_difference": -0.04, "mean_absolute_difference_as_percent_of_the_mean_size": 1.1, "mean_absolute_difference_in_changes_between_members_as_percent_of_their_mean_size": null}, "r²SCAN-D4 against ωB97M-V": {"on_each_member's_sign": {"agree": 3, "disagree": 0}, "on_each_pair's_order": {"agree": 0, "disagree": 0, "too_close_to_tell": 3}, "mean_difference": -0.0167, "mean_absolute_difference_as_percent_of_the_mean_size": 0.8, "mean_absolute_difference_in_changes_between_members_as_percent_of_their_mean_size": null}, "B2GP-PLYP-D3(BJ) against ωB97M-V": {"on_each_member's_sign": {"agree": 3, "disagree": 0}, "on_each_pair's_order": {"agree": 1, "disagree": 0, "too_close_to_tell": 2}, "mean_difference": 0.123, "mean_absolute_difference_as_percent_of_the_mean_size": 3.3, "mean_absolute_difference_in_changes_between_members_as_percent_of_their_mean_size": null}}}]}